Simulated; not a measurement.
{"formula": "Cs5Am2S4ICl8", "space_group": "Immm", "property": "altermagnetism and spin splitting", "method": {"name": "r²SCAN+rVV10", "program": "dft", "known_error": "Its classing of a given order agreed with a second analysis for all 137 antiferromagnets in our tests, so it is as sure as the calculated order and structure."}, "notes": ["In the calculated order, spins are parallel out to 3.95 Å, and opposed in all of the Am–Am pairs at 7.36 Å and in half at 7.97 Å. The real crystal's pattern can be another.", "The values leave out spin–orbit coupling.", "The remaining notes are on the crystal's structure and ground state.", "Nearly all the compounds of Am from which the hull is built are copies of like elements' compounds, so a missing competing phase is likelier than usual.", "A partly filled 5f shell has several states in r²SCAN, and a calculation can end in one that is up to 0.1 eV per atom above the lowest, with another gap and another ranking of the magnetic orders. In our tests against measurement, r²SCAN bound trivalent americium too weakly, by about 0.8 eV for each Am atom, and tetravalent by 0.4. So it can make americium divalent where it really isn't.", "The moments on americium are the spins alone, without the orbital moment. In trivalent americium, the usual kind, the orbital moment cancels the spin, so americium may really have no moment.", "r²SCAN puts the filled 5f levels of americium too high and the empty ones too low, so the real gap may be much wider than r²SCAN's, as it was by 1.5 to 2 eV in our tests of three dioxides.", "r²SCAN+rVV10 can choose the wrong magnetic order, or give one to a crystal that really has none."], "caution": "The crystal's structure or ground state is in some doubt; see the notes after the results.", "structure": {"cell": {"a": 7.361, "b": 10.492, "c": 17.371}, "sites": [["Cs", "2a", 0, 0, 0], ["Cs", "8l", 0, 0.2651, 0.3326], ["Am", "4j", 0.5, 0, 0.3862], ["S", "8n", 0.2499, 0.4044, 0], ["I", "2b", 0, 0.5, 0.5], ["Cl", "8l", 0, 0.2432, 0.1335], ["Cl", "8m", 0.2485, 0, 0.2746]], "relaxed_in": "r²SCAN+rVV10", "starting_structure": "a guess, made by putting other elements into another crystal's structure, with its cell estimated from like compounds, by learned potentials and a fit to DFT's volumes"}, "values": {"is_altermagnet": false, "largest_spin_moment_within_a_sphere_μB": 5.56}, "ground_state": {"method": "r²SCAN+rVV10", "program": "dft", "energy_above_hull_meV_per_atom": 36, "magnetic_order": "antiferromagnetic"}, "notes_on_the_results": {"notes": ["It isn't an altermagnet, since a translation takes one spin's atoms to the other's, which makes the two spins' bands the same at every k-point. None of the orders that were searched is one.", "The remaining notes are on the crystal's structure and ground state.", "The ground state's band edges weren't searched for again with spin–orbit coupling, so its gap with that may be too wide."]}}